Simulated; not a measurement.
{"formula": "La2Ti2O7", "space_group": "P2_1", "property": "relaxed structure and ground state", "method": {"name": "optB88-vdW", "program": "VASP 6.6.1", "in_general": "The crystal is relaxed with density functional theory in VASP, a plane-wave PAW code, using optB88-vdW, a nonlocal van der Waals functional, with spin. DFT starts from a learned potential's guess (PET-MAD or PET-OMat) where that lies near the starting structure, and from the starting structure too where the guess goes far. A few collinear magnetic orders are tried wherever a moment survives, and the relaxation keeps the starting symmetry unless such an order lowers it. All this is at 0 K, for perfectly ordered crystals, without zero-point energy, spin–orbit coupling or a Hubbard U. VASP gives the energies, forces and stresses, and our own optimiser moves the atoms and the cell, with the stress corrected for the finite cutoff."}, "values": {"volume_Å3_per_atom": 12.81, "density_g_per_cm3": 5.72, "formation_energy_eV_per_atom": -3.645, "band_gap_eV": 2.88, "least_direct_gap_eV": 2.9, "magnetic_order": "none"}, "structure": {"cell": {"a": 7.805, "b": 5.573, "c": 13.11, "beta": 98.61}, "sites": [["La", "2a", 0.1474, 0, 0.0815], ["La", "2a", 0.227, 0.5905, 0.4034], ["La", "2a", 0.2794, 0.0963, 0.6154], ["La", "2a", 0.3501, 0.5486, 0.8882], ["Ti", "2a", 0.032, 0.5843, 0.6196], ["Ti", "2a", 0.0764, 0.0549, 0.8226], ["Ti", "2a", 0.4177, 0.5502, 0.1738], ["Ti", "2a", 0.4724, 0.0857, 0.3786], ["O", "2a", 0.034, 0.328, 0.5185], ["O", "2a", 0.029, 0.8973, 0.6855], ["O", "2a", 0.0847, 0.7931, 0.9079], ["O", "2a", 0.1069, 0.3876, 0.7277], ["O", "2a", 0.1234, 0.2749, 0.9306], ["O", "2a", 0.1739, 0.6358, 0.1956], ["O", "2a", 0.2229, 0.0488, 0.3914], ["O", "2a", 0.2733, 0.6623, 0.5929], ["O", "2a", 0.3276, 0.0144, 0.8085], ["O", "2a", 0.3817, 0.2773, 0.1034], ["O", "2a", 0.4042, 0.7643, 0.0602], ["O", "2a", 0.4375, 0.4013, 0.3159], ["O", "2a", 0.4757, 0.3278, 0.5203], ["O", "2a", 0.4922, 0.8928, 0.2694]], "relaxed_in": "optB88-vdW", "starting_structure": "a measured one from the Crystallography Open Database", "before_relaxation": {"space_group": "P2_1", "cell": {"a": 7.8, "b": 5.546, "c": 13.011, "beta": 98.6}, "sites": [["La", "2a", 0.1475, 0, 0.0836], ["La", "2a", 0.2259, 0.587, 0.4007], ["La", "2a", 0.2789, 0.0913, 0.6138], ["La", "2a", 0.3502, 0.5387, 0.8909], ["Ti", "2a", 0.032, 0.5783, 0.6191], ["Ti", "2a", 0.078, 0.0467, 0.8228], ["Ti", "2a", 0.4167, 0.5438, 0.1737], ["Ti", "2a", 0.4729, 0.0815, 0.38], ["O", "2a", 0.03, 0.3173, 0.516], ["O", "2a", 0.033, 0.8813, 0.687], ["O", "2a", 0.089, 0.7873, 0.909], ["O", "2a", 0.098, 0.3723, 0.726], ["O", "2a", 0.121, 0.2633, 0.932], ["O", "2a", 0.175, 0.6203, 0.2], ["O", "2a", 0.224, 0.0423, 0.391], ["O", "2a", 0.275, 0.6433, 0.59], ["O", "2a", 0.327, 0.0183, 0.812], ["O", "2a", 0.387, 0.2723, 0.102], ["O", "2a", 0.401, 0.7523, 0.06], ["O", "2a", 0.441, 0.3863, 0.311], ["O", "2a", 0.479, 0.3153, 0.52], ["O", "2a", 0.483, 0.8783, 0.271]]}}, "measured": ["Measured at an unlisted temperature: a = 7.800 Å, b = 5.546 Å, c = 13.011 Å and β = 98.60° (Gasperin, Acta Crystallographica B, 1975; COD 1001022). The relaxed volume is 1.3% larger. In the measured cell, the relaxed fractional coordinates put every atom within 0.09 Å of its measured place."], "notes_on_the_results": {"notes": ["Relaxed La₂Ti₂O₇: space group P2_1, 44 atoms in the primitive cell, 12.81 Å³ per atom, 5.72 g/cm³", "Neighbours: La1 has 7 O at 2.38 to 2.53 Å. La2 has 10 O at 2.39 to 3.02 Å [2 more O at 3.34 to 3.36 Å]. La3 has 9 O at 2.44 to 2.92 Å [3 more O at 3.16 to 3.17 Å]. La4 has 8 O at 2.44 to 2.79 Å [2 more O at 3.15 to 3.18 Å]. Ti1, Ti2, Ti3 and Ti4 have 6 O (5 at 1.78 to 2.02 and 1 at 2.26 to 2.31 Å) [TiO₆ octahedron, uneven bonds, angles 78 to 103°]. O1 and O13 have 2 Ti (1 at 1.95 to 1.96 and 1 at 2.26 to 2.29 Å) and 3 La at 2.48 to 2.75 Å. O2, O6, O8 and O12 have 2 Ti at 1.94 to 2.02 Å (138 to 149° apart) and 2 La at 2.39 to 2.71 Å. O3, O5 and O11 have 1 Ti at 1.83 to 1.90 Å and 3 La at 2.44 to 2.53 Å. O4 and O14 have 2 Ti (1 at 1.82 and 1 at 2.27 to 2.31 Å) (151° apart) and 2 La at 2.68 to 2.76 Å. O7 has 2 Ti at 1.98 and 1.99 Å (165° apart) and 3 La (1 at 2.56, 1 at 2.92 and 1 at 3.02 Å). O9 has 2 Ti at 1.98 and 2.01 Å (163° apart) and 2 La at 2.54 and 2.79 Å. O10 has 1 Ti at 1.78 Å and 2 La at 2.38 and 2.44 Å. The shortest La–Ti distance is 3.34 Å, Ti–Ti 3.71 Å and La–La 3.89 Å.", "Formation energy: −3.645 eV per atom, from double hcp La (space group P6_3/mmc), hcp Ti (space group P6_3/mmc) and O₂ molecules.", "Magnetism: no moments survive from a start with parallel spins.", "Band gap (optB88-vdW): 2.88 eV, indirect, from a point near k = (0, 0.17, 0) to Γ. At their nearest, the two edges' k-points lie 0.19 Å⁻¹ apart. The least direct gap is 2.90 eV, at Γ. Here k is in the reciprocal axes of the conventional cell."]}, "run_times": {"this_calculation": ["The learned potential PET-MAD, first guess at the structure, which DFT may not use (44 atoms): 22 s on 4 vCPUs (AMD EPYC).", "VASP, optB88-vdW single point, 2 runs (44 atoms): 33 min (12 k-points, spin-polarised, light settings) and 2.1 h (48 k-points) on 32 vCPUs (AMD EPYC).", "The learned potential PET-OMat, finite-difference Hessian to precondition DFT's relaxation (44 atoms): 35 s on 4 vCPUs (AMD EPYC).", "VASP, optB88-vdW relaxation (44 atoms, 12 k-points, 8 steps): 2.2 h on 32 vCPUs (AMD EPYC).", "VASP, optB88-vdW single point with band energies (44 atoms, 18 k-points, bands at 87 k-points): 1.8 h on 32 vCPUs (AMD EPYC).", "Together these used 213 vCPU-hours."]}}